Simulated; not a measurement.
{"formula": "AgZn4", "space_group": "Immm", "property": "electric field gradients and quadrupole couplings", "method": {"name": "r²SCAN", "program": "dft", "known_error": "In our tests on 74 crystals, 83 quadrupole couplings of various elements lay typically 10% from the measured ones, and within 25% four times in five, though small ones can be far off."}, "notes": ["The gradients are for atoms at rest. Vzz is the tensor's principal value of largest size. A coupling is the size of eQVzz/h, for the isotope's tabulated quadrupole moment Q (Stone, IAEA, INDC(NDS)-0833, 2021). A site's number counts its element's sites in the structure's order."], "caution": "Some of these results are doubtful; see the notes after them.", "structure": {"cell": {"a": 2.948, "b": 3.674, "c": 13.667}, "sites": [["Ag", "2a", 0, 0, 0], ["Zn", "4i", 0, 0, 0.2017], ["Zn", "4i", 0, 0, 0.3961]], "relaxed_in": "r²SCAN", "starting_structure": "a calculated one from the Alexandria database"}, "values": {"sites": {"Ag": {"Vzz_1e21_V_per_m2": 2.35, "asymmetry": 0.41}, "Zn1": {"Vzz_1e21_V_per_m2": -2.66, "asymmetry": 0.37, "Vzz_axis": "along c (along its bonds to Ag and Zn)", "isotope": "67Zn", "quadrupole_coupling_size_MHz": 7.86, "highest_NQR_line_MHz": 2.3}, "Zn2": {"Vzz_1e21_V_per_m2": -1.55, "asymmetry": 0.13, "Vzz_axis": "along c (towards a neighbouring Zn)", "isotope": "67Zn", "quadrupole_coupling_size_MHz": 4.57, "highest_NQR_line_MHz": 1.37}}}, "ground_state": {"method": "r²SCAN", "program": "dft", "energy_above_hull_meV_per_atom": 37, "magnetic_order": "none"}, "notes_on_the_results": {"notes": ["At Ag, a coarser mesh of k-points may change the gradient by up to a quarter, or by 0.04 × 10²¹ V/m² where it is small.", "The remaining notes are on the crystal's structure and ground state.", "The crystal's relaxation began in space group P-1 with 5 atoms in the primitive cell, and ended within 0.03 Å of the higher symmetry of space group Immm."]}, "run_times": {"this_property": ["r²SCAN single point with electric field gradients, 2 runs (5 atoms): 10 s (2,688 k-points) and 28 s (5,120 k-points) on 16 vCPUs."]}}